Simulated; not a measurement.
{"formula": "LiAg2AsSe4", "space_group": "I-4", "property": "refractive index and optical absorption", "method": {"name": "r²SCAN+rVV10 by independent particles, moved to HSE06's gap, without excitons, local fields, phonons or spin–orbit coupling", "program": "dft", "known_error": "In our tests on 54 crystals with direct gaps over 1.2 eV, it missed the refractive index measured below the gap by 3% on average, while Abbe numbers were about a quarter too high, and absorption near the edge was often only half the measured."}, "notes": ["Local fields, which are strong in a molecule or a molecular ion, would lower the index most along its bonds, and can halve the birefringence.", "The onsets share the error of HSE06's gap. In our tests on 80 compounds of Cu or Ag, HSE06 missed the measured gap by 0.35 eV on average, and was usually too narrow.", "The remaining notes are on the crystal's structure and ground state.", "r²SCAN+rVV10 puts Cu's and Ag's filled d levels too high, so such a compound's gap is typically 0.6 to 1.1 eV too narrow, and can close."], "structure": {"cell": {"a": 5.928, "c": 11.226}, "sites": [["Li", "2a", 0, 0, 0], ["Ag", "2b", 0, 0, 0.5], ["Ag", "2c", 0, 0.5, 0.25], ["As", "2d", 0, 0.5, 0.75], ["Se", "8g", 0.2193, 0.2647, 0.8725]], "relaxed_in": "r²SCAN+rVV10", "starting_structure": "a calculated one from the Alexandria database"}, "values": {"refractive_index_at_long_wavelengths": 2.87, "electronic_permittivity": 8.22, "refractive_index_at_589_nm": 3.29, "refractive_index_at_589_nm_by_polarisation": {"across c": 3.44, "along c": 2.99}, "birefringence_at_long_wavelengths": 0.003, "birefringence_at_589_nm": 0.443, "abbe_number": null, "onset_of_direct_absorption_at_1_per_μm_eV": 1.42, "onset_above_band_gap_eV": 0.09, "onset_of_direct_absorption_at_10_per_μm_eV": 1.86, "direct_absorption_at_589_nm_per_μm": 43, "efficiency_of_an_ideal_solar_cell_0.5_μm_thick_by_direct_absorption_percent": 30.9}, "ground_state": {"method": "r²SCAN+rVV10", "program": "dft", "energy_above_hull_meV_per_atom": 53, "magnetic_order": "none"}, "notes_on_the_results": {"notes": ["Every transition is moved up by 0.61 eV, which makes the least direct gap 1.33 eV, as in HSE06. That is also its band gap.", "The transition across r²SCAN+rVV10's least direct gap, at Γ, is allowed: its Kane energy 2|p|²/m is 1.51 eV, as a mean over polarisations (0.00 across c and 4.5 along c).", "Some polarisation reaches 1 per μm at 1.34 eV, and at 1.49 eV all of them do, a spread of 0.15 eV. By axis, it is first reached at 1.49 eV across c and 1.34 eV along c.", "Up to 8 eV, the mean ε₂, smoothed by 0.1 eV, has peaks of 11 at 2.1 eV, 8.3 at 4.2 eV and 10 at 7.0 eV.", "Light of 589 nm lies above the direct gap, so the index there is the real part of a complex one, which we haven't tested and which can change fast with the wavelength. The mean index doesn't rise from 656 nm to 486, where it is 3.83 and 2.42, so it has no Abbe number.", "Sunlight (AM1.5G) offers 35.3 mA/cm² above the band gap of 1.33 eV, of which a film 500 nm thick on a mirror, with no reflection at its front, absorbs 32.6. With only the radiative loss of a perfect absorber with that gap, a film's efficiency would be 30.9%."]}, "run_times": {"this_property": ["HSE06 single point with band energies (8 atoms, 75 k-points, bands at 4 k-points): 13 s on 16 vCPUs (AMD EPYC).", "r²SCAN+rVV10 single point with independent-particle optics (8 atoms, 200 k-points, 100-point k-mesh for the optics, 97 bands, k·p interpolation between the k-points): 61 s on 4 vCPUs (Intel Xeon).", "r²SCAN+rVV10 single point with independent-particle optics (8 atoms, 200 k-points, 1 k-point for the optics, 13 empty bands): 61 s on 4 vCPUs (Intel Xeon).", "Together these used 12 vCPU-minutes."]}}